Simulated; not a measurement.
{"formula": "Ba2In5P5", "space_group": "Pnma", "property": "point defect", "of": {"defect": "Ge on P's site", "site": ["P", "4c", 0.3025, 0.25, 0.1249]}, "method": {"name": "HSE06 supercell at one k-point, with the atoms held where r²SCAN+rVV10 left them after a search in PBEsol, and corrected for its size", "program": "VASP 6.6.1, with our DFT code for the band gap and the permittivities, and pydefect 0.10.1 for the correction"}, "notes": ["Charges from +1 to −1 were calculated, in a supercell of 144 atoms whose images lie 12.5 Å apart. There, at one mean-value k-point, away from Γ, VASP relaxed ten defect structures with PBEsol, and then, with r²SCAN+rVV10, the best at each charge that the defect held. A relaxation stops, often at its first step in the second functional, once it is predicted to gain under 4 meV more in the first or 8 meV in the second, and that gain is counted. One that runs out of steps may have up to 50 meV left. The size correction (after Kumagai and Oba) uses a static permittivity of 18 to 22 by axis. Of three sites it is on the one that is lowest at a charge of −1, by 0.18 and 0.46 eV in PBEsol. Its other charges were started only there, and on another site its levels may differ. Of the five sites that P has, only three were calculated.", "Only the nearest neighbours are listed, so longer bonds may be left out.", "A shallow level's depth isn't the hybrid's own, since the model takes its mass and permittivity from the study in r²SCAN."], "caution": "Some of these results are doubtful; see the notes after them.", "values": {"host_band_gap_eV": 0.86, "stable_charges": [0, -1], "transition_levels": [{"charges": "0/-1", "above_valence_band_eV": 0.03, "below_conduction_band_eV": 0.83, "kind": "shallow acceptor"}]}, "structure": {"cell": {"a": 17.316, "b": 4.17, "c": 17.519}, "sites": [["Ba", "4c", 0.0196, 0.25, 0.1216], ["Ba", "4c", 0.0415, 0.25, 0.63], ["In", "4c", 0.1576, 0.25, 0.3102], ["In", "4c", 0.1717, 0.25, 0.9412], ["In", "4c", 0.2897, 0.25, 0.6258], ["In", "4c", 0.3134, 0.25, 0.2767], ["In", "4c", 0.3298, 0.25, 0.9725], ["P", "4c", 0.084, 0.25, 0.4412], ["P", "4c", 0.1046, 0.25, 0.8088], ["P", "4c", 0.3025, 0.25, 0.1249], ["P", "4c", 0.3849, 0.25, 0.5116], ["P", "4c", 0.3917, 0.25, 0.7353]], "relaxed_in": "r²SCAN+rVV10", "starting_structure": "a measured one from the Crystallography Open Database"}, "ground_state": {"method": "r²SCAN+rVV10", "program": "our DFT code", "energy_above_hull_meV_per_atom": 0, "magnetic_order": "none"}, "notes_on_the_results": {"notes": ["VASP then ran HSE06 on two of the defect's structures and on the perfect cell, with the atoms held. Those are the states that were stable in r²SCAN or might become so, and the hybrid hasn't tested any other charge. The valence-band top is the perfect cell's highest level, moved by r²SCAN's step from its k-point to the true top, and the gap of 0.9 eV is HSE06's by our DFT code.", "As the Fermi level rises through the gap, the defect's charge goes from 0 to −1. (0/−1) is shallow: no deeper state of its hole was found, and a hydrogen-like model with a calculated band mass of 0.74 free-electron masses binds it by roughly 0.025 eV. No positive state was found to be stable in the gap.", "Counting from the valence-band top, the study from r²SCAN+rVV10's energies, in the same gap, has (0/−1) shallow, about 0.025 eV from the valence-band top by a hydrogen-like model.", "At a charge of −1, it has 4 In at 2.63 to 2.69 Å, where P had 4 In at 2.63 to 2.71 Å.", "In HSE06 some of the charge is in a band at a charge of 0, so that state is left out.", "These further numbers aren't settled. A state at a charge of 0 isn't counted, since some of the charge is in a band. If it is counted, then by HSE06's own states, at 0 and −1, (0/−1) lies 0.01 eV above the valence-band top. The energy of so spread a hole depends on the cell. At its one k-point, the perfect crystal's highest filled level lies 0.12 eV below the valence-band top, and the hole gains up to 0.03 eV by exchange with itself.", "The remaining notes are on the crystal's structure and ground state.", "At its size, the gap in r²SCAN+rVV10 is typically 20 to 40% too narrow, by our tests, and can be under half the real one."], "on_the_method": {"known_error": "Only two deep acceptors' levels were checked, which were 0.06 and 0.13 eV deeper than measured."}}, "run_times": {"this_property": ["Our DFT code, r²SCAN single point (48 atoms, 8 k-points): 37 s on 4 vCPUs (AMD EPYC).", "Our DFT code, r²SCAN single point (48 atoms, 40 k-points): 25 s on 16 vCPUs (AMD EPYC).", "Our DFT code, r²SCAN single point with band energies, 2 runs (48 atoms, 24 k-points): 30 s (bands at 5 k-points) and 77 s (bands at 68 k-points) on 16 vCPUs (AMD EPYC).", "Our DFT code, HSE06 single point with band energies (48 atoms, 5 k-points, bands at 1 k-point): 4.8 min on 32 vCPUs (AMD EPYC).", "Our DFT code, r²SCAN single point with band energies (48 atoms, 24 k-points, bands at 4 k-points): 43 s on 4 vCPUs (Intel Xeon 6975P-C).", "Our DFT code, r²SCAN DFPT Γ-point phonons, permittivity and Born charges with their ground state (48 atoms, 40 k-points, further k-points of its own for the field's response): 27 min on 16 vCPUs (AMD EPYC).", "pydefect, finite-size charge corrections, 10 runs: 2 to 4 s each on 4 vCPUs, summing to 27 s.", "Its runs, timed or not, include those on the perfect crystal, and the semilocal search for the defect's structures."]}}